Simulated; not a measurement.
{"formula": "SrSnS3", "space_group": "Cmcm", "property": "band gap", "method": {"name": "HSE06, without phonons or spin–orbit coupling, but for the values that name the coupling", "program": "dft", "known_error": "In our tests on 150 semiconductors to which it gave 1 to 4 eV, HSE06 missed the measured gap by 0.3 eV on average, and was up to about 1 eV too narrow in ionic ones."}, "notes": ["The change that spin–orbit coupling makes to the gap is from HSE06 made self-consistent with it."], "caution": "The crystal's structure or ground state is in some doubt; see the notes after the results.", "values": {"band_gap_eV": 1.08, "gap_type": "direct", "valence_top_at": "Γ", "conduction_bottom_at": "Γ", "least_direct_gap_eV": 1.08, "band_gap_with_spin_orbit_eV": 1.08, "least_direct_gap_with_spin_orbit_eV": 1.08}, "structure": {"cell": {"a": 3.822, "b": 12.691, "c": 9.529}, "sites": [["Sr", "4c", 0, 0.2521, 0.25], ["Sn", "4a", 0, 0, 0], ["S", "4c", 0, 0.9288, 0.25], ["S", "8f", 0, 0.364, 0.5445]], "relaxed_in": "r²SCAN", "starting_structure": "a calculated one from the Alexandria database"}, "ground_state": {"method": "r²SCAN", "program": "dft", "energy_above_hull_meV_per_atom": 58, "band_gap_eV": 0.6, "band_gap_with_spin_orbit_eV": 0.6, "magnetic_order": "none"}, "notes_on_the_results": {"notes": ["The remaining notes are on the crystal's structure and ground state.", "Another structure of this formula, one from the Materials Project in space group Pnma, lies 54 meV per atom below the crystal."]}, "run_times": {"this_property": ["HSE06 single point with band energies (10 atoms, 96 k-points, bands at 1 k-point): 20 s on 16 vCPUs (AMD EPYC).", "HSE06 single point (10 atoms, 24 k-points): 12 s on 16 vCPUs (AMD EPYC).", "HSE06+SOC single point (10 atoms, 24 k-points): 47 s on 16 vCPUs (AMD EPYC).", "Together these used 21 vCPU-minutes."]}}